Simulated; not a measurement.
{"formula": "Mg3Ru2", "space_group": "P4_132", "property": "phonon-limited electrical resistivity", "method": {"name": "Harmonic phonons and their coupling to the electrons by linear response in r²SCAN, without spin–orbit coupling, and then the Boltzmann equation, whose result our own script scales to the converged plasma energy", "program": "dft", "known_error": "In our tests it gave 0.35 to 1.6 times the measured resistivities of 37 compounds, and typically 0.85 times."}, "notes": ["The mesh of phonons stands for a supercell 12 Å wide. The electrons' smearing of 0.4 eV, with which the phonons were calculated, can hide a weak charge-density wave. For the sums over the Fermi surface, the phonons and their coupling were interpolated onto a much denser mesh.", "The wire is a square one along an edge of the cubic cell, whose walls scatter every electron diffusely. Wires in other directions may differ: in our two tests on cubic metals, they gave up to 7% more in NiAl, and about twice as much in ReO₃.", "In our tests on 20 superconductors, λ in r²SCAN was typically 1.5 times the value inferred from experiment."], "values": {"resistivity_300K_microohm_cm": 63, "resistivity_rise_300K_percent_per_K": 0.37, "resistivity_77K_microohm_cm": 8.3, "resistivity_of_8nm_wire_along_best_of_three_axes_300K_microohm_cm": 85, "current_weighted_mean_free_path_300K_nm": 5.9, "drude_lifetime_300K_fs": 17, "electronic_thermal_conductivity_by_wiedemann_franz_300K_W_per_m_K": 12, "plasma_energy_eV": 2.1, "root_mean_square_fermi_speed_1e6_m_per_s": 0.27, "states_of_both_spins_at_fermi_level_per_eV_per_atom": 0.39, "electron_phonon_coupling_lambda": 0.26, "transport_electron_phonon_coupling": 0.26, "phonon_energy_below_which_half_of_the_transport_coupling_lies_meV": 20, "phonon_energy_below_which_half_of_the_resistivity_at_77K_lies_meV": 18}, "structure": {"cell": {"a": 6.911}, "sites": [["Mg", "12d", 0.125, 0.2059, 0.4559], ["Ru", "8c", 0.0754, 0.0754, 0.0754]], "relaxed_in": "r²SCAN", "starting_structure": "a measured one from the Crystallography Open Database"}, "ground_state": {"method": "r²SCAN", "program": "dft", "energy_above_hull_meV_per_atom": 0, "magnetic_order": "none"}, "notes_on_the_results": {"notes": ["In μΩ cm, the resistivity is 1207 times the transport coupling, λ_tr, over the square of the plasma energy in eV, times 0.94 for how fully 300 K excites the phonons, and times 0.99 for the rest: the current favours the states that scatter least, and the bands change within kT of the Fermi level. The rise with temperature and the value at 77 K are by Ziman's formula, which at 77 K lay 10 to 80% above the full Boltzmann equation in our tests.", "The mean free path isn't scaled to the converged plasma energy, and its convergence with the mesh for the Fermi surface wasn't checked. With an eighth of the points on the mesh for the Fermi surface, the resistivity comes out 5% lower, and the wire's differs by 3%. That is usually mostly the coarser mesh's own error, and no error bar. The full mesh's density of states is within 3% of the converged one. The phonons' own mesh wasn't refined. At q = (0.5, 0, 0) and q = (0.5, 0.5, 0.5) in the reciprocal axes of the cell that is given, where a distortion would double the primitive cell, the phonons are merely interpolated, so an instability there could be missed."]}, "run_times": {"this_property": ["r²SCAN single point, 2 runs (20 atoms): 13 s (32 k-points) and 33 s (7×7×7 k-mesh) on 4 vCPUs (AMD EPYC).", "r²SCAN relaxation (20 atoms, 128 k-points, 2 steps): 16 s on 16 vCPUs (AMD EPYC).", "r²SCAN DFPT electron–phonon coupling with its ground state, Boltzmann resistivity and Eliashberg equations (20 atoms, 108 k-points, 4-point q-mesh, 2,048-point fine k- and q-mesh): 87 min on 60 vCPUs (Intel Xeon).", "Together these used 87 vCPU-hours."]}}